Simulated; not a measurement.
{"defect": "a vacancy of O", "passivant": "2 Cl", "place": "1.3 Å into the amorphous InGaZnO₄ from interface 1, amorphous InGaZnO₄ under amorphous SiO₂", "stack": "amorphous SiO₂ on amorphous InGaZnO₄", "series": ["the passivants of one O vacancy (at O123, a vacancy of O) in a stack of amorphous SiO₂ on amorphous InGaZnO₄, by the passivant"], "model": "The clean cell has 245 atoms and is 11.0 × 11.0 Å in the plane. It repeats 14 Å of amorphous InGaZnO₄ and 12 Å of amorphous SiO₂, with no vacuum. The periodic stack has 14 Å of amorphous InGaZnO₄ and 12 Å of amorphous SiO₂, with two abrupt interfaces and no hydrogen. Both glasses were melted and quenched together, with walls to keep their cations from mixing, on the learned potential NEP89, and then annealed on the learned potential PET-MAD, while a restraint kept the layers from polarising along the normal. This one was chosen from 8 that r²SCAN relaxed, by their energies, gaps, built-in fields and odd coordinations. r²SCAN aged it by keeping whichever of 644 local disturbances lowered it, and relaxed its atoms and its period at a fixed area. The disorder of so small a cell leaves a built-in field of about 0.6 V/nm in the amorphous SiO₂, in r²SCAN. It is one model of many possible local structures.", "method": "Plane-wave PAW DFT in our DFT code, with waves that fade out about a cutoff of 510 eV and end at 561, the one k-point (¼, ¼, ¼) and 0.01 eV of Gaussian smearing. The meta-GGA r²SCAN and the screened hybrid HSE06 each relaxed all the atoms, at a fixed lattice. The learned potential PET-MAD, which knows no charge, relaxed 48 starts of the bare defect and 62 with the passivant, and proposed their forms. Rough neutral single points, and then the relaxed states' orbitals, suggested which charges could be stable with the Fermi level between about -0.3 and 2.9 eV on HSE06's scale below. No charge past ±4 was tried, nor past ±2 in a cell that differs from the clean one only by an O atom or an added H. r²SCAN relaxed the likeliest forms, and any that were built by rule, with the charge +2, +1 or 0 when bare and +4, +3, +2, +1 or 0 with the passivant. In each charge that the bare defect or the passivated one held, it also relaxed any new form among the lowest two that another learned potential found from those forms and 32 or more distortions. For the bare and the passivated defect that search had two rounds, whose starts and forms are counted together, repeats included. The second had more and other distortions, and handed up to twice as many forms to r²SCAN. In the end, in the model of the images, one Gaussian and its dipole were replaced, unless that gave a lower energy, by three Gaussian charges of either sign, at the defect's centre and 4 Å above and below it, which add up to its own and are fitted to the far atoms' potential. The forms were then ranked again. HSE06 relaxed the lowest of them, and further starts. Each charge's lowest state was then solved again with a free spin and a search for lower electronic states. A charge counts only if it stays at the defect, and its periodic images are removed by this study's own solution of Komsa and Pasquarello's model for layered dielectrics. The single points are only of the charges that HSE06 holds. So small a cell can't show a shallow level. A layer's band edges are calculated apart, in the same functional on a k-mesh, and lined up by the potential at its inner atoms. They are the bulk material's, and lack a thin layer's confinement, though a monolayer's are those of the lone sheet. A crystal's have r²SCAN's shift from spin–orbit coupling, which nothing else has, and a glass's lie in the tails of its bands. No energy has vibrations or temperature.", "known_errors": "Against 10 measured activation energies of H₂'s reaction with dangling bonds and of the H's loss, with zero-point terms, HSE06 was 0.35 eV off on average (16% of their size). That missed our marks, but beat predicting no change between like cases. The others' mean misses were: HISS 0.36 eV (17%), r²SCAN 0.39 eV (18%). At the Si and Ge of a channel, its barriers counted from H₂ in the gas were on average 0.33 eV too low (21%), and its energies to free an H atom 0.48 eV too high (18%). Some of the measured barriers count from H₂ dissolved in the oxide, which could move that first error by 0.1 eV (6%) either way. Those are all in Si, SiGe, SiC or SiO₂, and no other material's, passivant's or step's energy was checked. r²SCAN's anharmonic X–H stretches were on average 2.6% from 12 measured ones, some of them on free surfaces. That failed our check, as it did no better between like cases than predicting no change. Against 10 measured levels of dangling bonds at Si and SiC under SiO₂, HSE06 was 0.58 eV off on average (28% of the gap). That failed our check, as it did no better between like cases than predicting no change. On Si its +1/0 levels were on average 0.31 eV too low (28%), and its 0/−1 levels 0.13 eV too high (12%). On SiC those of a C adatom over a second-layer C, which may not be the measured centre, were 2.01 eV too high (62%). Against 46 measured levels of main-group defects in bulk crystals, placed in the middle of such stacks' channels, HSE06 gave a value for 43, and was 0.13 eV off on average (7% of the gap). That missed our marks, but beat predicting no change between like cases. Against 24 measured levels of transition metals placed likewise, HSE06 was 0.18 eV off on average (13% of the gap). That passed our check. Against 9 measured levels in insulators, which are less surely assigned, HSE06 gave a value for 7, and was 0.54 eV off on average (8% of the insulator's calculated gap), mostly too low. That missed our marks, but beat predicting no change between like cases. Against 36 measured valence offsets at insulators, HSE06 was 0.73 eV off on average (36% of their size), mostly too low. That missed our marks, but beat predicting no change between like cases. HSE06's isotropic hyperfine couplings were a median of 22% from 9 measured ones. That missed our marks, but beat predicting no change between like cases. This stack's HSE06 barrier for holes from amorphous InGaZnO₄ into amorphous SiO₂, as a mean over its interfaces, is 0.81 eV (51%) under one laboratory's measurement. A 4×4 k-mesh moved r²SCAN's formation energies of seven defects by up to 0.03 eV (about 1%) in a stack on Si that is 12 Å wide, and a Si vacancy's by 0.18 eV (about 5%) in one of 11 Å. The search for forms had one round unless the method says two, and it can miss a lower one, above all in a glass. After one round, a harder search put some charge over 0.1 eV lower in r²SCAN in 18 of 70 random defects, by 0.55 eV on average (19% of those formation energies) and up to 1.3. After two, a third round did so in 8 of 50 others, by 0.47 eV on average (23% of those formation energies) and up to 1.0. A state with fewer than two unpaired electrons had our DFT code's light search for lower electronic states, and its standard one lowered none of 180 such states. In 139 defects, VASP's r²SCAN levels on the same structures differed by 0.02 eV on average (0.8% of the first layer's HSE06 gap). In 73 cases drawn at random, a wider search from another seed found a passivated form over 0.1 eV lower in r²SCAN for 21, by up to 3.44 eV (74% of its binding energy). In 69 cases, VASP's r²SCAN binding energy on the same structures differed by 0.03 eV on average (0.5%).", "notes": ["Bare: In charge +1 the atoms ended in different forms in HSE06 and r²SCAN, so part of their difference is one of structure.", "Bare: No vacancy was annealed. An ionic glass can close up around an ionised one, so charge +2 may reach lower forms, which would raise its levels. In two bulk cells of amorphous IGZO, anneals gained 0.5 to 0.9 eV, though much of that may have been the glass's own ageing.", "Bare: A level within about 1 eV of an edge of amorphous InGaZnO₄ may be that of a carrier which the glass traps by itself, beside the defect.", "Bare: At a level outside the gap of amorphous InGaZnO₄, one of the two charges would in time give its carrier to those bands. It stays at the defect here, since this thin cell's gap is wider or its own atoms hold it.", "With the passivant: In HSE06 these atoms have left their sites in the clean stack, by up to 1.9 Å: in charge +2, In30. The energies and levels of such a charge include that rearrangement.", "With the passivant: A level within about 1 eV of an edge of amorphous InGaZnO₄ may be that of a carrier which the glass traps by itself, beside the defect.", "With the passivant: In charge +1 it lies 2.5 Å into the amorphous InGaZnO₄ from interface 1, amorphous InGaZnO₄ under amorphous SiO₂.", "With the passivant: In charge 0 it lies 2.4 Å into the amorphous InGaZnO₄ from interface 1, amorphous InGaZnO₄ under amorphous SiO₂.", "Bare: In HSE06's charge 0 the atoms that have moved or rebonded reach nearly or right across the cell, so that form may need its own periodic images. "], "conventions": "Edges, levels and orbitals count from each functional's own valence edge of amorphous InGaZnO₄, where that layer comes nearest to the bare defect. A built-in field makes that edge vary with depth, which moves any energy that changes the charge. A binding energy is what it takes to remove the passivant, and a reaction energy is negative where passivation gives energy off. An energy at an edge or at mid-gap has the Fermi level there in amorphous InGaZnO₄, and each defect in its lowest held charge. Atoms keep their numbers in the clean stack, added ones follow those, and z runs across the layers. Each near atom is at its periodic image nearest the defect, so a bond may cross the cell's edge. An IAO charge is an atom's charge in our DFT code's intrinsic atomic orbitals.", "band_edges_eV": {"HSE06": {"amorphous InGaZnO₄": {"valence": 0.0, "conduction": 2.62}, "amorphous SiO₂": {"valence": -0.38, "conduction": 7.1}}, "HISS": {"amorphous InGaZnO₄": {"valence": 0.0, "conduction": 3.55}, "amorphous SiO₂": {"valence": -0.5, "conduction": 8.04}}, "TASK": {"amorphous InGaZnO₄": {"valence": 0.0, "conduction": 2.47}, "amorphous SiO₂": {"valence": -0.57, "conduction": 7.93}}, "r²SCAN": {"amorphous InGaZnO₄": {"valence": 0.0, "conduction": 1.51}, "amorphous SiO₂": {"valence": -0.39, "conduction": 5.98}}}, "binding_energy_eV": {"against 2 free Cl atoms": {"with both in charge +2": {"HSE06": 2.06, "HISS": 2.12, "r²SCAN": 2.53}, "with both in charge +1": {"HSE06": 3.15, "HISS": 3.31, "r²SCAN": 3.83}, "with both in charge 0": {"HSE06": 4.22, "HISS": 4.43, "r²SCAN": 4.75}, "at the valence edge": {"HSE06": 2.06, "HISS": 2.12, "r²SCAN": 2.53}, "at mid-gap": {"HSE06": 2.06, "HISS": 2.12, "r²SCAN": 2.81}, "at the conduction edge": {"HSE06": 4.12, "HISS": 4.43, "r²SCAN": 4.32}}}, "reaction_energy_at_mid-gap_eV": {"exchanging atoms with Cl₂ molecules": {"HSE06": 0.55, "HISS": 0.29}, "from 2 HCl, giving off H₂": {"HSE06": 2.51, "HISS": 2.33, "r²SCAN": 1.72}}, "effect on the gap of amorphous InGaZnO₄": {"bare, it has the charge +2 across the gap, as a fixed charge or an ionised donor; with the passivant, it has a deep level in the gap": ["HSE06", "r²SCAN"], "bare, it has a deep level in the gap; with the passivant, it has a deep level in the gap": ["HISS", "TASK"]}, "lowest_held_charges_as_the_Fermi_level_rises_through_that_gap": {"bare": {"HSE06": ["+2"], "HISS": ["+2", "0"], "TASK": ["+2", "0"], "r²SCAN": ["+2"]}, "passivated": {"HSE06": ["+2", "0"], "HISS": ["+2", "0"], "TASK": ["+2", "0"], "r²SCAN": ["+2", "0"]}}, "charge_transition_levels_eV": {"bare": {"+2/+1, which are never the lowest together in HSE06": {"HSE06": 3.22, "HISS": 3.83, "TASK": 2.33, "r²SCAN": 2.3}, "+2/0": {"HSE06": 2.67, "HISS": 3.25, "TASK": 1.9, "r²SCAN": 1.72}, "+1/0, which are never the lowest together in HSE06": {"HSE06": 2.12, "HISS": 2.66, "TASK": 1.46, "r²SCAN": 1.15}}, "passivated": {"+2/+1, which are never the lowest together in HSE06": {"HSE06": 2.14, "HISS": 2.65, "TASK": 1.1, "r²SCAN": 1.0}, "+2/0": {"HSE06": 1.59, "HISS": 2.09, "TASK": 0.62, "r²SCAN": 0.61}, "+1/0, which are never the lowest together in HSE06": {"HSE06": 1.05, "HISS": 1.53, "TASK": 0.14, "r²SCAN": 0.23}}}, "agreement_of_the_functionals": {"spread_of_the_binding_energy_at_mid-gap": "0.75 eV, or 36% of HSE06's binding energy", "all_give_the_reaction_with_the_elements_one_sign": false}, "bare_at_mid-gap_in_HSE06": [{"charge": "+2", "net_spin_moment_mu_B": 0, "atoms": [{"atom": "Ga14", "bonds_angstrom": {"O130": 1.814, "O61": 1.825, "O72": 1.887, "O214": 1.928}, "bond_angles_degrees": [99.4, 104.4, 106.2, 112.1, 113.0, 119.9], "iao_charge": 1.09, "iao_charge_in_the_clean_stack": 1.07}, {"atom": "In25", "bonds_angstrom": {"O188": 2.087, "O83": 2.094, "O202": 2.127, "O184": 2.179, "O203": 2.228}, "iao_charge": 1.28, "iao_charge_in_the_clean_stack": 1.19}, {"atom": "In30", "bonds_angstrom": {"O107": 1.996, "O127": 2.122, "O202": 2.192, "O223": 2.23, "O190": 2.344}, "iao_charge": 1.35, "iao_charge_in_the_clean_stack": 1.3}, {"atom": "In28", "bonds_angstrom": {"O131": 1.998, "O196": 2.129, "O207": 2.219, "O127": 2.23, "O212": 2.263}, "iao_charge": 1.3, "iao_charge_in_the_clean_stack": 1.3}, {"atom": "O136", "bonds_angstrom": {"Si157": 1.603, "In26": 2.083}, "bond_angles_degrees": [128.5], "iao_charge": -0.89, "iao_charge_in_the_clean_stack": -0.87}, {"atom": "O223", "bonds_angstrom": {"Si147": 1.668, "Zn41": 1.944, "In30": 2.23}, "bond_angles_degrees": [90.1, 106.7, 124.7], "iao_charge": -1.01, "iao_charge_in_the_clean_stack": -1.01}, {"atom": "O176", "bonds_angstrom": {"Si147": 1.61, "Ga11": 1.893}, "bond_angles_degrees": [131.6], "iao_charge": -0.88, "iao_charge_in_the_clean_stack": -0.86}, {"atom": "Zn48", "bonds_angstrom": {"O78": 1.862, "O231": 1.872, "O125": 1.874}, "bond_angles_degrees": [106.1, 117.1, 129.0], "iao_charge": 1.49, "iao_charge_in_the_clean_stack": 1.51}], "distances_across_the_defect_angstrom": {"In25–In30": 3.9, "Ga14–In25": 4.5, "Ga14–In30": 6.1}, "new_bonds_angstrom": {"Ga14–O214": 1.93, "In26–O234": 2.45, "In28–O127": 2.23, "In28–O212": 2.26, "In30–O190": 2.34, "In30–O223": 2.23}, "broken_bonds_angstrom": {"In28–O136": 2.77, "In28–O223": 3.27, "In30–O176": 2.85, "Zn48–O214": 3.19}, "largest_move_of_a_host_atom_angstrom": {"within 5 Å": 1.35, "beyond": 0.87}, "included_correction_for_periodic_images_eV": 0.39}], "passivated_in_HSE06": [{"charge": "+2", "net_spin_moment_mu_B": 0, "atoms": [{"atom": "Cl246", "bonds_angstrom": {"Ga14": 2.307, "In25": 2.5}, "bond_angles_degrees": [96.1], "iao_charge": -0.22}, {"atom": "Cl247", "bonds_angstrom": {"O176": 1.717}, "iao_charge": 0.29}, {"atom": "Ga14", "bonds_angstrom": {"O61": 1.783, "O130": 1.806, "O72": 1.842, "Cl246": 2.307}, "bond_angles_degrees": [97.7, 99.1, 99.6, 109.8, 111.9, 131.1], "iao_charge": 1.02, "iao_charge_in_the_clean_stack": 1.07}, {"atom": "In25", "bonds_angstrom": {"O83": 2.032, "O202": 2.044, "O188": 2.126, "O203": 2.135, "Cl246": 2.5}, "iao_charge": 1.15, "iao_charge_in_the_clean_stack": 1.19}, {"atom": "In30", "bonds_angstrom": {"O107": 1.956, "O127": 1.988, "O184": 2.162, "O86": 2.342}, "bond_angles_degrees": [78.1, 96.4, 100.2, 119.4, 124.4, 126.0], "iao_charge": 1.32, "iao_charge_in_the_clean_stack": 1.3}, {"atom": "O184", "bonds_angstrom": {"Si151": 1.667, "Zn52": 2.057, "In30": 2.162}, "bond_angles_degrees": [110.5, 118.5, 123.7], "iao_charge": -0.97, "iao_charge_in_the_clean_stack": -1.01}, {"atom": "In28", "bonds_angstrom": {"O131": 1.988, "O196": 2.113, "O136": 2.164, "O207": 2.197, "O212": 2.294}, "iao_charge": 1.31, "iao_charge_in_the_clean_stack": 1.3}, {"atom": "O223", "bonds_angstrom": {"Si147": 1.612, "Zn41": 1.928}, "bond_angles_degrees": [107.4], "iao_charge": -1.07, "iao_charge_in_the_clean_stack": -1.01}], "distances_across_the_defect_angstrom": {"Ga14–In25": 3.58, "In25–In30": 3.99, "Ga14–In30": 5.54}, "new_bonds_angstrom": {"Ga14–Cl246": 2.31, "In25–Cl246": 2.5, "In28–O212": 2.29, "In30–O86": 2.34, "In30–O184": 2.16, "Zn54–O108": 2.19, "O176–Cl247": 1.72}, "broken_bonds_angstrom": {"In25–O184": 2.96, "In28–O223": 2.97, "In30–O176": 4.16, "In30–O202": 3.14, "Zn54–O61": 2.8}, "largest_move_of_a_host_atom_angstrom": {"within 5 Å": 1.92, "beyond": 0.64}, "localised_orbitals": [{"eV": 5.32, "spin": "both", "filling": 0.0, "share_on_the_near_atoms": 0.48, "largest_shares": {"Cl247": 0.18, "O176": 0.11, "O202": 0.05, "In22": 0.04}}], "included_correction_for_periodic_images_eV": 0.35, "near_atoms_angstrom": {"Ga14": [0.52, 0.64, -0.51], "Cl246": [0.44, -0.66, 1.39], "O61": [-1.21, 0.64, -0.95], "O72": [1.44, -0.51, -1.61], "O130": [1.58, 1.95, 0.14], "O203": [-0.89, -2.17, -1.51], "In25": [0.18, -2.85, 0.21], "Cl247": [-2.52, -1.14, 1.4], "Zn56": [1.05, 2.4, 2.08], "O176": [-3.13, 0.44, 1.66], "O83": [2.21, -2.94, 0.18], "O202": [-1.65, -3.16, 1.06], "O243": [2.96, 0.06, 2.32], "O224": [-1.03, -0.52, -3.73], "O128": [-0.67, 3.63, -1.83], "O107": [-1.03, -0.29, 4.15], "Zn54": [-2.21, 1.2, -3.51], "O205": [-3.15, 2.26, -2.04], "O214": [1.68, 2.68, -3.19], "O184": [0.64, -3.39, 3.08], "In30": [-0.96, -2.24, 3.98], "O244": [1.75, -1.43, 4.22], "O188": [0.19, -4.77, -0.7], "Ga16": [-0.02, 3.39, -3.56], "Si151": [2.1, -2.95, 3.74], "Zn41": [-5.1, -1.09, 0.13], "O207": [3.37, -2.9, 2.76], "Si147": [-4.59, 0.3, 2.58], "O62": [-1.29, 2.57, -4.59], "O127": [-2.52, -3.38, 3.5], "O223": [-5.3, -1.05, 2.05], "Zn52": [0.41, -5.3, 2.37], "O136": [-3.88, -4.48, 1.54], "O196": [4.75, -3.92, 0.53], "O86": [-1.2, -3.57, 5.89], "In28": [5.3, -3.94, 2.57], "O212": [4.82, 4.82, 2.38], "O131": [-5.39, -3.55, 4.49]}}, {"charge": "+1", "net_spin_moment_mu_B": 1, "atoms": [{"atom": "Cl246", "bonds_angstrom": {"Ga14": 2.459, "In25": 2.561, "In30": 2.633}, "bond_angles_degrees": [85.6, 95.3, 123.1], "iao_charge": -0.2}, {"atom": "Cl247", "bonds_angstrom": {"Ga14": 2.374, "Zn54": 2.393, "Ga16": 2.593}, "bond_angles_degrees": [75.2, 108.4, 126.7], "iao_charge": -0.22}, {"atom": "Ga14", "bonds_angstrom": {"O130": 1.825, "O61": 1.858, "O72": 1.902, "Cl247": 2.374, "Cl246": 2.459}, "iao_charge": 0.97, "iao_charge_in_the_clean_stack": 1.07}, {"atom": "In25", "bonds_angstrom": {"O83": 2.042, "O202": 2.074, "O188": 2.11, "O203": 2.277, "O184": 2.32, "Cl246": 2.561}, "iao_charge": 1.14, "iao_charge_in_the_clean_stack": 1.19}, {"atom": "In30", "bonds_angstrom": {"O107": 1.976, "O127": 2.038, "O176": 2.143, "O202": 2.275, "Cl246": 2.633}, "iao_charge": 1.27, "iao_charge_in_the_clean_stack": 1.3}, {"atom": "O224", "bonds_angstrom": {"Ga13": 1.883, "Ga5": 1.901, "In40": 2.331}, "bond_angles_degrees": [104.1, 119.9, 123.4], "iao_charge": -0.56, "iao_charge_in_the_clean_stack": -0.92}, {"atom": "O89", "bonds_angstrom": {"Zn44": 2.112, "In27": 2.116, "In40": 2.153}, "bond_angles_degrees": [96.5, 97.9, 132.0], "iao_charge": -0.79, "iao_charge_in_the_clean_stack": -0.88}, {"atom": "Ga2", "bonds_angstrom": {"O102": 1.832, "O108": 1.854, "O181": 1.863, "O242": 1.881}, "bond_angles_degrees": [89.3, 105.4, 106.6, 112.8, 116.2, 121.6], "iao_charge": 1.09, "iao_charge_in_the_clean_stack": 1.09}], "distances_across_the_defect_angstrom": {"In25–In30": 3.53, "Ga14–In25": 3.71, "Ga14–In30": 4.48}, "new_bonds_angstrom": {"Ga13–O74": 1.95, "Ga14–Cl246": 2.46, "Ga14–Cl247": 2.37, "Ga16–Cl247": 2.59, "In25–Cl246": 2.56, "In30–Cl246": 2.63, "In37–O130": 2.3, "In40–O224": 2.33, "Zn49–O61": 2.03, "Zn54–O108": 1.97, "Zn54–Cl247": 2.39}, "broken_bonds_angstrom": {"Ga2–O100": 2.44, "Ga13–O89": 2.43, "In36–O130": 2.68, "Zn49–O178": 2.62, "Zn54–O61": 3.64, "Zn54–O224": 3.7}, "largest_move_of_a_host_atom_angstrom": {"within 5 Å": 1.14, "beyond": 0.24}, "hirshfeld_spins": {"O224": 0.53, "O89": 0.32}, "hyperfine_couplings_MHz": [{"atom": "O224", "isotope": "O-17", "isotropic": -43.5, "principal_values": [-234.5, 52.0, 52.1]}, {"atom": "O89", "isotope": "O-17", "isotropic": -57.9, "principal_values": [-174.1, -0.3, 0.6]}, {"atom": "Cl247", "isotope": "Cl-35", "isotropic": 32.5, "principal_values": [16.3, 16.4, 64.7]}, {"atom": "Zn44", "isotope": "Zn-67", "isotropic": -16.2, "principal_values": [-20.5, -17.8, -10.2]}], "localised_orbitals": [{"eV": 2.23, "spin": "down", "filling": 0.0, "share_on_the_near_atoms": 0.57, "largest_shares": {"O224": 0.47, "O89": 0.28, "Cl247": 0.08}}], "included_correction_for_periodic_images_eV": 0.05}, {"charge": "0", "net_spin_moment_mu_B": 0, "atoms": [{"atom": "Cl246", "bonds_angstrom": {"Ga14": 2.409, "In25": 2.518, "In30": 2.697}, "bond_angles_degrees": [85.7, 90.8, 124.9], "iao_charge": -0.18}, {"atom": "Cl247", "bonds_angstrom": {"Ga14": 2.297, "Zn54": 2.386, "Ga16": 2.402}, "bond_angles_degrees": [81.1, 129.2, 131.5], "iao_charge": -0.21}, {"atom": "Ga14", "bonds_angstrom": {"O130": 1.84, "O61": 1.876, "O72": 1.882, "Cl247": 2.297, "Cl246": 2.409}, "iao_charge": 0.93, "iao_charge_in_the_clean_stack": 1.07}, {"atom": "In25", "bonds_angstrom": {"O83": 2.065, "O202": 2.113, "O188": 2.138, "O203": 2.168, "O184": 2.274, "Cl246": 2.518}, "iao_charge": 1.12, "iao_charge_in_the_clean_stack": 1.19}, {"atom": "In30", "bonds_angstrom": {"O107": 1.983, "O127": 2.037, "O176": 2.146, "O202": 2.259, "Cl246": 2.697}, "iao_charge": 1.28, "iao_charge_in_the_clean_stack": 1.3}, {"atom": "In28", "bonds_angstrom": {"O131": 1.985, "O196": 2.14, "O207": 2.143, "O136": 2.149, "O212": 2.337}, "iao_charge": 1.3, "iao_charge_in_the_clean_stack": 1.3}, {"atom": "O223", "bonds_angstrom": {"Si147": 1.628, "Zn41": 1.92}, "bond_angles_degrees": [104.5], "iao_charge": -1.07, "iao_charge_in_the_clean_stack": -1.01}, {"atom": "Zn49", "bonds_angstrom": {"O203": 1.997, "O61": 2.028, "O226": 2.068, "O100": 2.11}, "bond_angles_degrees": [78.9, 87.1, 111.8, 120.7, 128.0, 134.0], "iao_charge": 1.53, "iao_charge_in_the_clean_stack": 1.52}], "distances_across_the_defect_angstrom": {"Ga14–In25": 3.51, "In25–In30": 3.55, "Ga14–In30": 4.53}, "new_bonds_angstrom": {"Ga13–O74": 2.01, "Ga14–Cl246": 2.41, "Ga14–Cl247": 2.3, "Ga16–Cl247": 2.4, "In25–Cl246": 2.52, "In28–O212": 2.34, "In30–Cl246": 2.7, "In37–O130": 2.28, "In40–O224": 2.26, "Zn49–O61": 2.03, "Zn52–O188": 2.29, "Zn54–O108": 1.97, "Zn54–Cl247": 2.39}, "broken_bonds_angstrom": {"In28–O223": 2.86, "Zn49–O178": 2.68, "Zn54–O61": 3.6, "Zn54–O224": 3.41}, "largest_move_of_a_host_atom_angstrom": {"within 5 Å": 1.07, "beyond": 0.6}, "included_correction_for_periodic_images_eV": -0.01}], "higher_forms_with_the_passivant": {"charge +2": {"r²SCAN": [{"eV_higher": 0.35, "net_spin_moment_mu_B": 0, "new_bonds_angstrom": {"Ga14–Cl246": 2.27, "In25–Cl246": 2.54, "In28–O212": 2.33, "Zn49–Cl247": 2.57, "Zn54–O108": 1.95, "Zn54–Cl247": 2.51, "O224–Cl247": 1.81}, "broken_bonds_angstrom": {"In28–O223": 2.83, "Zn54–O61": 3.41, "Zn54–O224": 3.52}}, {"eV_higher": 0.42, "net_spin_moment_mu_B": 0, "new_bonds_angstrom": {"Ga9–O231": 2.07, "Ga14–Cl246": 2.34, "In25–Cl246": 2.6, "In30–Cl246": 2.72, "In32–O65": 2.21, "Zn49–Cl247": 2.64, "Zn54–O108": 2.03, "Zn54–O237": 2.16, "O224–Cl247": 1.7}, "broken_bonds_angstrom": {"Ga11–O205": 2.68, "In26–O79": 2.73, "In32–O237": 3.29, "Zn54–O61": 4.26, "Zn54–O224": 4.11}}, {"eV_higher": 0.55, "net_spin_moment_mu_B": 0, "new_bonds_angstrom": {"Ga5–Cl247": 2.49, "Ga9–O231": 2.1, "Ga14–Cl246": 2.4, "In25–Cl246": 2.59, "In29–O211": 2.17, "In30–Cl246": 2.65, "In32–O65": 2.2, "In40–O224": 2.34, "Zn45–O122": 2.15, "Zn49–O61": 2.07, "Zn54–O108": 1.99, "Zn54–Cl247": 2.43, "O89–O224": 1.51}, "broken_bonds_angstrom": {"Ga13–O89": 2.72, "In29–O119": 3.6, "In29–O122": 4.27, "In32–O237": 3.23, "Zn49–O178": 2.51, "Zn54–O61": 3.72, "Zn54–O224": 4.37}}, {"eV_higher": 0.77, "net_spin_moment_mu_B": 0, "new_bonds_angstrom": {"Ga11–Cl246": 2.48, "Ga14–Cl247": 2.29, "In25–Cl247": 2.51, "In30–O184": 2.18, "Zn41–O176": 2.29, "Zn53–O223": 2.27, "O176–Cl246": 1.67}, "broken_bonds_angstrom": {"Ga11–O176": 3.24, "In25–O184": 2.91, "In30–O176": 3.49}}]}, "charge +1": {"HSE06": [{"eV_higher": 0.06, "net_spin_moment_mu_B": 1, "new_bonds_angstrom": {"Ga13–O74": 2.0, "Ga14–Cl246": 2.35, "In25–Cl246": 2.5, "In28–O212": 2.33, "In30–Cl246": 2.77, "In32–O65": 2.28, "In40–O224": 2.35, "Zn49–Cl247": 2.54, "Zn54–O108": 1.97, "Zn54–Cl247": 2.36}, "broken_bonds_angstrom": {"In28–O223": 2.84, "In32–O237": 2.73, "Zn54–O61": 3.89, "Zn54–O224": 3.79}}], "r²SCAN": [{"eV_higher": 0.15, "net_spin_moment_mu_B": 1, "new_bonds_angstrom": {"Ga14–O208": 2.08, "Ga14–O214": 1.91, "Ga14–Cl247": 2.4, "In25–Cl246": 2.52, "In30–Cl246": 2.59, "In40–O224": 2.34, "Zn49–O61": 1.9, "Zn52–O188": 2.16, "Zn54–O108": 1.97, "Zn54–Cl247": 2.55}, "broken_bonds_angstrom": {"Ga14–O61": 4.12, "In24–O108": 2.5, "Zn49–O178": 3.21, "Zn50–O114": 2.85, "Zn54–O61": 3.34, "Zn54–O224": 3.34, "Zn56–O130": 2.67}}, {"eV_higher": 0.55, "net_spin_moment_mu_B": 1, "new_bonds_angstrom": {"Ga14–Cl246": 2.29, "In25–Cl246": 2.53, "In28–O212": 2.2, "In30–O135": 2.34, "In30–O190": 2.29, "In30–Cl247": 2.5, "Zn41–Cl247": 2.62}, "broken_bonds_angstrom": {"In28–O223": 3.28, "In30–O176": 2.92, "In30–O202": 3.49}}]}, "charge 0": {"r²SCAN": [{"eV_higher": 0.32, "net_spin_moment_mu_B": 0, "new_bonds_angstrom": {"Ga9–O128": 2.09, "Ga14–Cl246": 2.42, "Ga14–Cl247": 2.3, "Ga16–Cl247": 2.46, "In25–Cl246": 2.57, "In28–O212": 2.33, "In30–Cl246": 2.7, "In37–O214": 2.41, "In40–O224": 2.35, "Zn49–O61": 2.01, "Zn49–O202": 2.08, "Zn51–O103": 2.29, "Zn52–O188": 2.07, "Zn54–O100": 2.02, "Zn54–O108": 2.2, "Zn54–Cl247": 2.43}, "broken_bonds_angstrom": {"Ga5–O69": 2.48, "In28–O223": 2.79, "Zn49–O100": 2.99, "Zn49–O178": 2.98, "Zn54–O62": 3.47, "Zn54–O224": 2.64, "Zn56–O105": 2.58, "Zn60–O68": 2.51}}, {"eV_higher": 0.36, "net_spin_moment_mu_B": 0, "new_bonds_angstrom": {"Ga14–Cl246": 2.5, "Ga14–Cl247": 2.32, "In25–Cl246": 2.48, "In30–Cl246": 2.65, "In40–O224": 2.21, "Zn54–O108": 1.95, "Zn54–Cl247": 2.38}, "broken_bonds_angstrom": {"Zn54–O61": 4.14, "Zn54–O224": 3.64}}, {"eV_higher": 0.56, "net_spin_moment_mu_B": 0, "new_bonds_angstrom": {"Ga14–Cl246": 2.34, "In25–Cl246": 2.57, "In26–Cl247": 2.75, "In28–O212": 2.24, "In30–Cl246": 2.75, "In30–Cl247": 2.66, "Zn41–Cl247": 2.47, "Zn46–O73": 2.2, "Zn49–O61": 2.14, "Zn49–O224": 2.24, "Zn49–Cl247": 2.45, "Zn52–O202": 2.25, "Zn54–O108": 2.1}, "broken_bonds_angstrom": {"In28–O223": 3.22, "In30–O202": 3.67, "Zn49–O226": 3.15, "Zn54–O61": 2.75}}]}}, "charges_tried_and_not_held_with_the_passivant": {"HSE06": {"+3": "the charge or a change of bonds went elsewhere in the stack"}, "r²SCAN": {"+4": "a hole lay in the stack's own filled states, wholly or in part", "+3": "a hole lay in the stack's own filled states, wholly or in part"}}, "run_times": ["r²SCAN relaxation in our DFT code, 60 runs (244 to 246 atoms): 92 to 1,931 s each on 16 vCPUs (AMD EPYC, AMD EPYC 9R45, Intel Xeon).", "search of the defect's forms with the learned potential PET-MAD, 4 runs (244 to 246 atoms): 168 to 684 s each on 16 vCPUs (AMD EPYC, Intel Xeon).", "r²SCAN single point with a search for lower states in our DFT code, 8 runs (244 to 246 atoms): 110 to 476 s each on 16 vCPUs (AMD EPYC, Intel Xeon, Intel Xeon 6975P-C).", "r²SCAN rough single points on the proposed forms in our DFT code, 14 runs (244 to 246 atoms): 59 to 319 s each on 16 vCPUs (AMD EPYC, AMD EPYC 9755, AMD EPYC 9R45, Intel Xeon, Intel Xeon 6975P-C).", "relaxations with a learned potential, and not DFT, 12 runs (244 to 246 atoms): 7 to 27 s each on one shared H100.", "HSE06 relaxation in our DFT code, 2 runs (244 to 245 atoms): 22 to 32 s each on one H200.", "HSE06 single point with a search for lower states in our DFT code, 4 runs (244 to 245 atoms): 32 to 55 s each on one H200.", "HSE06 relaxation in our DFT code, 4 runs (244 atoms): 20 to 35 s each on one H100.", "HSE06 relaxation in our DFT code, 5 runs (246 atoms): 1,196 to 4,180 s each on 16 vCPUs (AMD EPYC, Intel Xeon).", "HSE06 single point with a search for lower states in our DFT code, 3 runs (246 atoms): 730 to 1,050 s each on 32 vCPUs (AMD EPYC, Intel Xeon).", "HISS single point with a search for lower states in our DFT code, 4 runs (244 to 245 atoms): 58 to 81 s each on one H200.", "TASK single point with a search for lower states in our DFT code, 7 runs (244 to 246 atoms): 119 to 366 s each on 16 vCPUs (AMD EPYC, Intel Xeon).", "HISS single point with a search for lower states in our DFT code, 3 runs (246 atoms): 919 to 1,132 s each on 32 vCPUs (AMD EPYC)."]}